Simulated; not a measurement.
{"formula": "PtCu5Au6", "space_group": "Immm", "property": "electric field gradients and quadrupole couplings", "method": {"name": "r²SCAN", "program": "dft", "known_error": "These runs use's own PAW data, which differ from the ground state's."}, "notes": ["The gradients are for atoms at rest. Vzz is the tensor's principal value of largest size. A coupling is the size of eQVzz/h, for the isotope's tabulated quadrupole moment Q (Stone, IAEA, INDC(NDS)-0833, 2021). A site's number counts its element's sites in the structure's order.", "Spin–orbit coupling is left out, which can move the gradients at and beside Pt and Au. In our tests it moved some heavy elements' by next to nothing, and Bi's in Bi₂Se₃ by over half.", "We haven't compared a gradient at Pt with measurement, so the known error doesn't cover it."], "caution": "Some of these results are doubtful; see the notes after them.", "values": {"sites": {"Pt": {"Vzz_1e21_V_per_m2": -4.81, "asymmetry": 0.2}, "Cu1": {"Vzz_1e21_V_per_m2": 1.0, "asymmetry": 0.3, "isotope": "63Cu", "quadrupole_coupling_size_MHz": 5.33, "highest_NQR_line_MHz": 2.71}, "Cu2": {"Vzz_1e21_V_per_m2": -0.72, "asymmetry": 0.82, "isotope": "63Cu", "quadrupole_coupling_size_MHz": 3.83, "highest_NQR_line_MHz": 2.12}, "Cu3": {"Vzz_1e21_V_per_m2": 0.47, "asymmetry": 0.82, "isotope": "63Cu", "quadrupole_coupling_size_MHz": 2.5, "highest_NQR_line_MHz": 1.38}, "Au1": {"Vzz_1e21_V_per_m2": 6.39, "asymmetry": 0.88, "Vzz_axis": "along c", "isotope": "197Au", "quadrupole_coupling_size_MHz": 84.5, "highest_NQR_line_MHz": 47.4}, "Au2": {"Vzz_1e21_V_per_m2": -6.15, "asymmetry": 0.88, "Vzz_axis": "at 77° to its shortest bond (to Cu)", "isotope": "197Au", "quadrupole_coupling_size_MHz": 81.3, "highest_NQR_line_MHz": 45.7}}}, "structure": {"cell": {"a": 4.061, "b": 7.302, "c": 12.037}, "sites": [["Pt", "2a", 0, 0, 0], ["Cu", "2d", 0.5, 0, 0.5], ["Cu", "4i", 0, 0, 0.3269], ["Cu", "4j", 0.5, 0, 0.159], ["Au", "4h", 0, 0.2325, 0.5], ["Au", "8l", 0, 0.2616, 0.1693]], "relaxed_in": "r²SCAN", "starting_structure": "a calculated one from the Alexandria database"}, "ground_state": {"method": "r²SCAN", "program": "dft", "energy_above_hull_meV_per_atom": 28, "magnetic_order": "none"}, "notes_on_the_results": {"notes": ["By Löwdin's projections in the DFT code, Au1's d orbitals hold 9.74 electrons, and dxy + dx²−y² − (dxz + dyz)/2 − dz² is 0.00, with z along the axis of Vzz; Au2's d orbitals hold 9.75 electrons, and dxy + dx²−y² − (dxz + dyz)/2 − dz² is +0.01, with z along the axis of Vzz. These counts move charge from anions to cations, so they compare only between sites with like neighbours, and to about 0.03 electron. A positive imbalance makes Vzz more positive, but uneven p orbitals, which aren't counted, often outweigh it.", "The gradient at Pt is what is left of large parts that cancel.", "The gradient at Au1 and Au2 is less sure than the known error says. Those of linear gold(I) were 11 to 38% too small, and those of square-planar gold(III) up to 1.9 mm/s off, most of all where the measured one is near zero.", "At Pt, Cu1, Cu2 and Cu3, a coarser mesh of k-points may change the gradient by up to a quarter, or by 0.04 × 10²¹ V/m² where it is small.", "Where the asymmetry is near 1, Vzz's sign and axis say little."]}, "run_times": {"this_property": ["r²SCAN single point with electric field gradients (12 atoms, 1,080 k-points): 71 s on 4 vCPUs (Intel Xeon).", "r²SCAN single point with electric field gradients on a coarser k-mesh as a check (12 atoms, 480 k-points): 40 s on 4 vCPUs (Intel Xeon).", "r²SCAN single point (12 atoms, 540 k-points): 19 s on 16 vCPUs (AMD EPYC).", "Together these used 12 vCPU-minutes."]}}